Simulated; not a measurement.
{"formula": "SrMg2Zn2Si2", "space_group": "R-3m", "property": "orbital make-up of the electronic states", "method": {"name": "r²SCAN, with Löwdin's projections of the states", "program": "our DFT code", "known_error": "In our tests on 61 crystals, our DFT code and VASP agreed within 0.05 eV on a centre and 1 point on a share nine times in ten, but another choice of orbitals often changes a share by 10 to 60% of itself, and typically moves a centre by 0.1 eV, or by 0.3 for an early metal's d and 0.7 for a metal's p."}, "notes": ["Our DFT code projects the states on free atoms' orbitals, made orthogonal by Löwdin's method, and our own script averages over energy, so counts and shares are approximate.", "A shell's centre is the mean energy of the middle 80% of its filled states, over all its element's atoms, and its marks are the means around their 10% and 90% points. Its count includes its share of the bonds, so a formally empty shell has one too.", "In our tests against measurement (in arXiv:1505.05245 and arXiv:2007.11150), r²SCAN put the d states of Zn and Cd 1.6 to 3.2 eV too high.", "Energies are from the Fermi level, and states are counted down to −17 eV. A shell may have gaps between its marks, so its centre is a mean and needn't be a level. Weight in a distant band can pull a mark far out, and the centre too.", "Densities of states are of both spins, and are converged to about 5%, except beside narrow peaks and in dips. Those at the Fermi level are averaged over about 0.1 eV, so beside a steep edge they take in its tail.", "The empty d shell of Sr is projected on for the shares, and not for the counts.", "The d shell of Sr is wide enough to take in part of the neighbours' states, so its weight at the Fermi level can be too high."], "caution": "Some of these results are doubtful; see the notes after them.", "values": {"filled_shells": {"Zn 3d": {"electrons_per_atom": 10.0, "centre_eV": -8.32, "lower_mark_eV": -8.6, "upper_mark_eV": -8.0}, "Si 3p": {"electrons_per_atom": 4.2, "centre_eV": -3.51, "lower_mark_eV": -6.4, "upper_mark_eV": -1.8}}, "states_at_the_fermi_level_per_eV_per_atom": 0.24, "mean_states_per_eV_per_atom_in_ranges_from_the_fermi_level": {"−1.5 to 0 eV": 0.2, "−0.3 to 0 eV": 0.23, "0 to 0.3 eV": 0.32, "0 to 1.5 eV": 0.45}, "shares_at_the_fermi_level_percent": {"Sr 4d": 27, "Si 3p": 15, "Zn 3d": 1, "the rest": 57}, "states_at_the_fermi_level_per_eV_per_atom_of_its_element": {"Sr 4d": 0.45, "Zn 3d": 0.008, "Si 3p": 0.13}}, "structure": {"cell": {"a": 4.363, "c": 25.396}, "sites": [["Sr", "3a", 0, 0, 0], ["Mg", "6c", 0, 0, 0.1381], ["Zn", "6c", 0, 0, 0.4275], ["Si", "6c", 0, 0, 0.2476]], "relaxed_in": "r²SCAN", "starting_structure": "a calculated one from the Alexandria database"}, "ground_state": {"method": "r²SCAN", "program": "our DFT code", "energy_above_hull_meV_per_atom": 118, "magnetic_order": "none"}, "notes_on_the_results": {"notes": ["Within 1.5 eV of the Fermi level the density of states, per eV and atom and averaged over about 0.1 eV, is highest (0.56) at +1.15 eV. Within 1.5 eV of the Fermi level it is lowest (0.12) at the lower end of that range.", "The rest of the states lies in shells that aren't named, such as most elements' outer s, or in no orbital, as between the atoms. At the Fermi level it is so large that the named shells are a poor description. Most metals' empty p shells aren't projected on, so their neighbours' counts and shares take in part of that weight."]}, "run_times": {"this_property": ["Our DFT code, r²SCAN single point with density of states, 2 runs (7 atoms, 10×10×10 k-mesh, 18×18×18 k-mesh for the density of states): 16 to 18 s each on 16 vCPUs (AMD EPYC).", "Of these, the runs added for the analysis of the shells (methods run: r²SCAN) used 4.3 vCPU-minutes.", "Of these, the runs added for the analysis of the Fermi level (methods run: r²SCAN) used 4.8 vCPU-minutes.", "A calculation may also rest on runs that weren't added for it."]}}